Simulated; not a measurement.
{"material": "amorphous SiO₂/largely crystalline HfO₂ with an oxide layer of 75% Y and 25% P", "family": "dipole layers between amorphous silica and largely crystalline hafnia", "design": {"dopant": "P", "codopant": "Y", "share": 75}, "added_cations_1e14_per_cm2": {"P": 1.81, "Y": 5.44}, "method": "Learned potentials made this structure. NEP89 quenched the two films, and PET-MAD relaxed them, and then, with every mass set to 25 u, melted the middle of the stack at 5000 K, held it at 3200 K for 4.5 ps, cooled it to 1400 K in 9 ps and then to 100 K, and relaxed it. r²SCAN at 500 eV (PAW, Γ point, dipole correction) then relaxed it for up to 12 steps, towards 0.12 eV/Å. Atoms tagged 0 stayed where the potentials put them, and those tagged 2 moved as one body. The undoped stacks' and crystalline oxides' values were calculated beforehand in the DFT code, with the same PAW files. A threshold shift is the vacuum step of a blank, which is the same stack with a layer of HfO₂, less this stack's. In trials with P alone, no chain of bonds joined the silica to the hafnia in 3 of 16 cells. The shift of such a cell is that of two separate faces with the oxide between them, and not of a bonded gate stack.", "check_against_measurements": "This method missed its check: for six elements, differences between mean shifts were 0.32 V off, where 0.25 was allowed and predicting no change gives 0.44. That supports a large change's direction, and not its size. The other quantities are unchecked. No measured shift was compared for P. Measured with Y alone, in other stacks: −0.14 V for 0.1 nm of its oxide, and −0.22 V for 0.7 nm (Zheng et al., IEEE Transactions on Electron Devices, 2022).", "limits": "There is no silicon channel, gate metal or fixed charge, and the layer was put at the interface by hand. The potentials have no explicit long-range electrostatics. PET-MAD's energies favour large dipoles more than r²SCAN's do, so it probably exaggerates differences between layers. The slab's free faces can set its gap. The melt's height is fixed by an assumed volume for each oxide, which the added thickness mostly repeats.", "note": "This is one small glass. Its step scatters from glass to glass by 0.6 to 1.2 V, depending on the layer, so only the mean of many is a prediction. A state's shares are as the DFT code divides it among the atoms, and another division would give other shares.", "zero_of_the_shifts": "The blank only adds HfO₂ to HfO₂, which should shift nothing, yet its vacuum step lies 0.26 ± 0.05 V from that of the stack with no layer, for an unknown cause. So the zero of these shifts is unsure by about that much, and those from the blank were mostly more negative than the measured ones.", "threshold_shift_of_all_cells_V": {"mean": -0.339, "standard_error": 0.076, "cells": 128, "mean_from_the_stack_with_no_layer": -0.074}, "r2SCAN": {"vacuum_step_hafnia_less_silica_eV": -1.528, "slab_gap_eV": 4.246, "highest_filled_state_shares": {"O": 0.96, "Si": 0.0, "Hf": 0.02, "Y": 0.01, "P": 0.01}, "lowest_empty_state_shares": {"O": 0.4, "Si": 0.0, "Hf": 0.6, "Y": 0.0, "P": 0.0}, "threshold_shift_V": 0.794, "largest_force_left_eV_per_angstrom": 0.111, "dopants": {"P": {"effective_coordination_number": 3.92, "oxygen_bond_angstrom": 1.545, "share_of_its_oxygens_on_Si": 0.12, "share_of_its_oxygens_on_Hf": 0.25}, "Y": {"effective_coordination_number": 4.9, "oxygen_bond_angstrom": 2.231, "share_of_its_oxygens_on_Si": 0.3, "share_of_its_oxygens_on_Hf": 0.52}}, "Si_O_Si_bridges": 43, "oxygens_on_one_Si": 10, "O_O_bonds": 0}, "structure_from_the_learned_potentials": {"cell_angstrom": [10.5, 10.5, 30.0], "elements": "O O Si O O O O O O O Si O O O Si Si O O Si Si O O Si Si O O Si O Si Si O Si Si Si Si Si O Si Si O Si O Si O O O O O Si O O O O O O Si O O O O O O O Si O O Si O O O O O O Hf Hf Hf O O O Hf O O O O O Hf O O O Hf Hf Hf O O O Hf O O O O O Hf O O O O O O O Hf O O O O Hf O Hf O O Hf Hf O O O Hf O O O O O Hf O Hf Hf Hf Hf O Hf O O O Hf O Hf Y O O O O O O Y Y Y O O Y O O O Y O P P O O", "tags": "1010001011010010111101101000001110001111111110101111000010000010000101112211222121112211111212222121121221212212111112122111222222211112111222211111111111111111111111", "positions_angstrom": [[8.509, 8.944, 10.265], [10.096, 2.97, 6.372], [1.21, 9.676, 11.537], [10.276, 7.886, 8.495], [8.275, 9.634, 7.852], [0.673, 5.413, 7.613], [8.457, 4.85, 10.661], [6.567, 9.819, 5.707], [1.142, 6.288, 10.046], [0.98, 0.6, 12.301], [7.968, 6.648, 6.721], [4.159, 3.303, 13.698], [10.433, 0.871, 7.916], [6.603, 4.826, 8.713], [6.541, 7.369, 12.482], [10.237, 1.318, 6.362], [1.543, 2.88, 15.343], [7.548, 3.113, 13.214], [6.758, 2.807, 11.848], [2.206, 5.451, 10.956], [8.426, 7.992, 5.865], [3.277, 2.071, 11.435], [1.645, 4.985, 17.219], [3.906, 7.888, 8.271], [3.378, 6.497, 11.378], [9.047, 0.356, 5.737], [1.273, 0.52, 8.747], [5.052, 3.951, 6.891], [8.095, 9.594, 6.239], [8.754, 8.41, 8.803], [5.983, 4.116, 11.223], [3.836, 8.035, 11.341], [3.097, 2.69, 9.958], [2.573, 0.771, 6.207], [4.541, 2.48, 7.342], [5.128, 10.182, 6.372], [2.635, 9.012, 11.968], [10.071, 1.445, 12.371], [8.89, 9.235, 11.797], [7.785, 8.445, 12.635], [6.868, 5.163, 10.336], [5.106, 8.21, 12.346], [4.191, 1.982, 12.77], [2.83, 4.278, 10.021], [1.542, 4.85, 12.264], [2.347, 10.496, 7.643], [5.676, 1.636, 12.184], [4.578, 6.407, 8.122], [9.026, 3.366, 10.264], [10.141, 2.684, 11.275], [6.606, 6.629, 10.998], [7.74, 2.392, 10.555], [7.896, 7.128, 8.29], [5.435, 1.147, 7.054], [3.135, 2.264, 6.546], [9.962, 4.317, 7.334], [8.896, 0.333, 12.139], [4.354, 2.448, 8.948], [2.32, 7.533, 8.032], [6.473, 6.124, 6.364], [8.878, 5.3, 6.611], [1.109, 0.936, 5.527], [4.098, 8.464, 9.792], [0.96, 6.769, 8.507], [9.624, 3.639, 8.781], [4.681, 8.892, 7.257], [5.628, 5.337, 7.514], [1.806, 1.92, 9.352], [3.78, 10.468, 5.448], [10.447, 8.747, 11.987], [3.653, 0.854, 13.853], [1.115, 9.941, 9.936], [5.738, 5.659, 22.541], [6.993, 2.157, 24.123], [8.716, 3.944, 18.395], [5.916, 1.97, 20.356], [8.461, 5.661, 22.728], [5.739, 2.157, 22.541], [5.701, 0.408, 24.498], [3.137, 7.433, 19.352], [5.699, 7.414, 24.497], [1.804, 7.331, 20.779], [9.957, 7.305, 16.531], [9.945, 2.181, 18.829], [0.446, 3.909, 24.489], [9.577, 7.409, 23.016], [1.285, 8.2, 14.938], [9.427, 9.211, 18.885], [1.952, 2.249, 18.71], [0.742, 1.981, 16.969], [8.538, 0.602, 18.781], [6.995, 9.156, 24.123], [7.082, 0.193, 20.242], [3.213, 2.16, 22.737], [5.741, 9.154, 22.539], [9.575, 3.909, 23.015], [0.447, 0.408, 24.49], [7.294, 5.008, 19.368], [8.463, 9.158, 22.729], [4.903, 3.865, 20.826], [7.45, 2.403, 19.079], [4.325, 7.412, 23.027], [2.365, 0.647, 16.593], [8.142, 7.407, 24.546], [2.887, 3.909, 24.549], [4.542, 7.429, 20.955], [5.699, 3.911, 24.498], [1.95, 3.984, 20.577], [8.14, 3.909, 24.541], [1.738, 9.158, 24.123], [9.879, 3.912, 20.871], [0.445, 7.409, 24.49], [4.471, 8.966, 18.941], [1.83, 8.909, 18.767], [5.866, 5.778, 20.408], [4.558, 2.172, 18.895], [0.694, 2.16, 20.445], [0.489, 5.653, 22.533], [8.179, 4.085, 16.451], [1.739, 5.657, 24.121], [6.994, 5.659, 24.122], [1.822, 5.845, 18.604], [4.601, 0.412, 20.875], [7.003, 7.58, 20.149], [9.576, 0.41, 23.017], [3.211, 9.162, 22.737], [2.886, 0.41, 24.552], [3.211, 5.661, 22.735], [0.486, 2.157, 22.535], [8.142, 0.408, 24.544], [4.327, 0.41, 23.028], [9.759, 0.474, 20.787], [8.527, 7.36, 18.813], [0.513, 9.174, 20.356], [5.769, 9.175, 20.44], [4.327, 3.911, 23.026], [4.366, 5.704, 19.068], [3.427, 3.826, 19.229], [9.425, 1.19, 16.701], [0.488, 9.154, 22.535], [8.459, 2.158, 22.729], [1.74, 2.158, 24.121], [2.885, 7.409, 24.55], [0.528, 5.645, 20.44], [3.153, 0.287, 18.838], [0.335, 4.04, 17.304], [5.785, 1.667, 16.147], [9.789, 7.396, 20.844], [10.162, 6.165, 14.407], [9.694, 5.722, 18.869], [7.193, 10.481, 15.1], [2.998, 9.734, 15.025], [7.984, 6.19, 15.509], [3.731, 2.546, 15.602], [1.597, 5.964, 15.907], [4.916, 9.778, 16.113], [7.985, 2.095, 15.072], [3.063, 4.163, 17.167], [6.688, 6.492, 13.809], [1.745, 0.367, 20.515], [0.558, 4.108, 13.872], [9.948, 2.152, 13.814], [6.191, 0.136, 16.233], [0.467, 7.028, 15.442], [6.896, 10.417, 17.603], [7.4, 7.118, 17.286]]}, "structure_after_r2SCAN": {"cell_angstrom": [10.5, 10.5, 30.0], "elements": "O O Si O O O O O O O Si O O O Si Si O O Si Si O O Si Si O O Si O Si Si O Si Si Si Si Si O Si Si O Si O Si O O O O O Si O O O O O O Si O O O O O O O Si O O Si O O O O O O Hf Hf Hf O O O Hf O O O O O Hf O O O Hf Hf Hf O O O Hf O O O O O Hf O O O O O O O Hf O O O O Hf O Hf O O Hf Hf O O O Hf O O O O O Hf O Hf Hf Hf Hf O Hf O O O Hf O Hf Y O O O O O O Y Y Y O O Y O O O Y O P P O O", "tags": "1010001011010010111101101000001110001111111110101111000010000010000101112211222121112211111212222121121221212212111112122111222222211112111222211111111111111111111111", "positions_angstrom": [[8.424, 8.943, 10.247], [10.096, 2.97, 6.372], [1.118, 9.601, 11.487], [10.276, 7.886, 8.495], [8.275, 9.634, 7.852], [0.673, 5.413, 7.613], [8.426, 4.798, 10.686], [6.567, 9.819, 5.707], [1.121, 6.316, 10.052], [0.909, 0.5, 12.294], [7.968, 6.648, 6.721], [4.545, 3.104, 13.646], [10.433, 0.871, 7.916], [6.603, 4.826, 8.713], [6.417, 7.326, 12.355], [10.237, 1.318, 6.362], [1.597, 2.791, 14.865], [7.609, 2.951, 12.963], [6.758, 2.674, 11.635], [2.212, 5.444, 10.887], [8.426, 7.992, 5.865], [3.272, 2.207, 11.413], [1.483, 4.84, 16.638], [3.906, 7.888, 8.271], [3.394, 6.483, 11.304], [9.047, 0.356, 5.737], [1.273, 0.52, 8.747], [5.052, 3.951, 6.891], [8.095, 9.594, 6.239], [8.754, 8.41, 8.803], [5.967, 4.021, 11.127], [3.786, 8.032, 11.279], [3.08, 2.729, 9.913], [2.573, 0.771, 6.207], [4.541, 2.48, 7.342], [5.128, 10.182, 6.372], [2.549, 8.945, 11.957], [9.997, 1.34, 12.399], [8.808, 9.144, 11.784], [7.733, 8.289, 12.595], [6.843, 5.122, 10.314], [5.05, 8.265, 12.259], [4.298, 1.893, 12.616], [2.796, 4.316, 9.881], [1.588, 4.806, 12.187], [2.347, 10.496, 7.643], [5.703, 1.466, 11.894], [4.578, 6.407, 8.122], [9.021, 3.335, 10.242], [10.072, 2.652, 11.362], [6.517, 6.606, 10.877], [7.757, 2.318, 10.348], [7.896, 7.128, 8.29], [5.435, 1.147, 7.054], [3.135, 2.264, 6.546], [9.962, 4.317, 7.334], [8.813, 0.242, 12.158], [4.354, 2.448, 8.948], [2.32, 7.533, 8.032], [6.473, 6.124, 6.364], [8.878, 5.3, 6.611], [1.109, 0.936, 5.527], [4.051, 8.52, 9.766], [0.96, 6.769, 8.507], [9.624, 3.639, 8.781], [4.681, 8.892, 7.257], [5.628, 5.337, 7.514], [1.788, 1.916, 9.366], [3.78, 10.468, 5.448], [10.367, 8.659, 11.907], [3.67, 0.739, 13.579], [1.09, 9.913, 9.906], [5.582, 5.53, 21.906], [6.837, 2.029, 23.487], [8.549, 3.732, 17.938], [5.742, 1.849, 19.732], [8.305, 5.533, 22.092], [5.583, 2.029, 21.905], [5.545, 0.28, 23.862], [3.0, 7.292, 18.755], [5.543, 7.285, 23.861], [1.654, 7.204, 20.18], [9.784, 7.178, 16.154], [9.814, 2.046, 18.243], [0.29, 3.781, 23.853], [9.421, 7.281, 22.38], [1.04, 8.128, 14.531], [9.364, 9.079, 18.297], [1.798, 2.138, 18.049], [0.556, 1.795, 16.321], [8.43, 0.422, 18.304], [6.839, 9.027, 23.487], [6.945, 0.095, 19.786], [3.057, 2.032, 22.101], [5.585, 9.026, 21.904], [9.419, 3.781, 22.379], [0.291, 0.28, 23.854], [7.096, 4.628, 18.997], [8.307, 9.03, 22.093], [4.674, 3.721, 20.236], [7.278, 2.157, 18.438], [4.169, 7.284, 22.391], [2.149, 0.45, 16.058], [7.986, 7.279, 23.91], [2.731, 3.781, 23.913], [4.396, 7.329, 20.336], [5.543, 3.783, 23.862], [1.768, 3.846, 19.983], [7.984, 3.781, 23.906], [1.582, 9.03, 23.487], [9.702, 3.766, 20.224], [0.289, 7.281, 23.854], [4.295, 8.823, 18.344], [1.687, 8.763, 18.16], [5.721, 5.658, 19.803], [4.396, 2.082, 18.227], [0.573, 2.043, 19.822], [0.333, 5.525, 21.897], [7.969, 3.8, 16.014], [1.583, 5.529, 23.486], [6.838, 5.531, 23.487], [1.604, 5.717, 18.023], [4.44, 0.293, 20.212], [6.873, 7.42, 19.486], [9.42, 0.282, 22.381], [3.055, 9.033, 22.101], [2.73, 0.282, 23.916], [3.055, 5.532, 22.1], [0.33, 2.029, 21.899], [7.986, 0.28, 23.908], [4.171, 0.282, 22.392], [9.61, 0.348, 20.174], [8.449, 7.266, 18.151], [0.403, 9.024, 19.74], [5.664, 9.045, 19.773], [4.171, 3.783, 22.39], [4.208, 5.576, 18.476], [3.261, 3.712, 18.659], [9.211, 0.892, 16.274], [0.332, 9.026, 21.899], [8.303, 2.03, 22.093], [1.584, 2.03, 23.485], [2.729, 7.281, 23.914], [0.351, 5.524, 19.82], [2.997, 0.136, 18.241], [0.166, 3.889, 16.65], [5.689, 1.273, 15.887], [9.636, 7.266, 20.208], [9.888, 6.121, 13.972], [9.467, 5.554, 18.305], [7.046, 10.107, 14.765], [2.881, 9.544, 14.527], [7.771, 5.848, 15.069], [3.708, 2.347, 15.398], [1.367, 5.839, 15.341], [4.729, 9.449, 15.698], [7.749, 1.796, 14.795], [2.95, 4.133, 16.63], [6.379, 6.321, 13.57], [1.593, 0.248, 19.894], [0.38, 4.037, 13.607], [9.895, 1.965, 13.875], [6.042, -0.265, 15.891], [0.229, 6.948, 14.998], [6.718, 9.932, 17.272], [7.179, 6.768, 16.81]]}, "run_times": ["melt and quench of 2 cells with the learned potential PET-MAD, 64 runs (166 atoms): 2,109 to 5,119 s each on 4 vCPUs (AMD EPYC, Intel Xeon).", "r²SCAN relaxation, 128 runs (166 atoms): 110 to 1,414 s each on 16 vCPUs (AMD EPYC, Intel Xeon).", "HSE06 single point, 4 runs (166 atoms): 738 to 1,141 s each on 16 vCPUs (Intel Xeon)."]}